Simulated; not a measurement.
{"formula": "LaZr2Cu", "space_group": "P4mm", "property": "optical response and colour of a metal", "method": {"name": "r²SCAN", "program": "dft", "known_error": "In our tests on 21 metals, its reflectance near 633 nm missed the measured one by 4 percentage points in the median, but by 19 to 28 in copper, TiN and AuAl₂, and in an earlier test by 38 in VN."}, "notes": ["The spectrum is that of independent particles, without local fields or spin–orbit coupling. The free electrons' damping isn't calculated, but taken as 0.1 eV. The transitions between bands are smeared by 0.1 eV, and their lifetimes, which would smooth peaks and dips, are left out.", "A reflectance is a flat surface's at normal incidence, and the colour is that of its mirror reflection in daylight. They and ε are means over polarisations. The film is free-standing and has that mean ε, and the sunlight is AM1.5G. The sphere is far smaller than the wavelength, and a value for a range is a mean over photon energy.", "r²SCAN puts the filled d bands of Cu too high, so any transitions from them begin too low, in a true metal by some tenths of an eV. r²SCAN misplaces the f levels of La, so the transitions from or to them are unreliable.", "The lowest plasmon is taken as the first energy at which ε₁ rises through zero with an ε₂ under 2, or under 5 if that zero is sharp. The strongest peak of energy loss can lie far higher. Over 8 eV ε₁ often grazes zero, so the plasmon can be many eV wide, and another zero could have counted. Its energy hasn't been tested against measurement."], "values": {"unscreened_plasma_energy_of_free_electrons_eV": 3.71, "least_unscreened_plasma_energy_over_polarisations_eV": 2.6, "polarisation_of_plasmon_and_onset": "across c", "lowest_plasmon_eV": 12.72, "interband_onset_eV": null, "reflectance_percent": {"450 nm": 58, "550 nm": 60, "633 nm": 63, "650 nm": 63}, "permittivity_at_633_nm": {"ε1": -7.8, "ε2": 22}, "interband_ε2": {"0.5 eV": 58, "0.75 eV": 77, "1 eV": 60, "1.25 eV": 43, "1.5 eV": 35, "2 eV": 21, "3 eV": 11, "5 eV": 6.7}, "plasmonic_quality_−ε1/ε2_at_633_nm": 0.36, "colour_CIELAB": {"L*": 82, "a*": 2, "b*": 3, "C*": 4}, "sunlight_absorbed_by_an_opaque_piece_percent": 35, "daylight_through_a_10_nm_film_percent": 23, "width_of_hyperbolic_range_eV": 0.0, "absorption_of_a_small_sphere_in_water_um2_per_um3": {"400 to 700 nm": 16, "700 to 1350 nm": 3.6}, "mean_interband_ε2_from_800_to_2500_nm": 57}, "structure": {"cell": {"a": 3.319, "c": 8.561}, "sites": [["La", "1a", 0, 0, 0], ["Zr", "1a", 0, 0, 0.428], ["Zr", "1b", 0.5, 0.5, 0.6677], ["Cu", "1b", 0.5, 0.5, 0.2567]], "relaxed_in": "r²SCAN", "starting_structure": "a calculated one from the Alexandria database"}, "ground_state": {"method": "r²SCAN", "program": "dft", "energy_above_hull_meV_per_atom": 80, "magnetic_order": "none"}, "notes_on_the_results": {"notes": ["The free electrons' plasma energy is 3.71 eV (4.2 across c and 2.6 along c). The plasmon is given for light polarised across c, where the crystal conducts best. That polarisation's ε₁ first rises through zero at 0.52 eV, but with an ε₂ of 57 that is too damped to count as a plasmon. The lowest zero that is sharp, or has little loss, is the plasmon at 12.72 eV.", "Up to 8 eV, the mean ε₂ of the transitions between bands has a local peak of 79 at 0.7 eV. For light polarised across c, the ε₂ of the transitions between bands is already over 1 at 0.3 eV, the lowest energy that is looked at, so no onset is given. A clear window, in which it stays under 1 just above the plasmon, is looked for only where the plasmon lies under 5 eV.", "At 633 nm, depending on the polarisation, it reflects 62% across c and 65% along c, a contrast of 2 points by the unrounded values.", "The absorption of a small sphere of it in water has no strong, clear peak between 0.5 and 5 eV, but rises to 80 μm² per μm³ by 5 eV. The sphere's plasmon needs ε₁ near −3.5 and a small ε₂.", "From 0.3 eV, the lowest energy that is looked at, to 0.52 eV, ε₁ is negative for one polarisation and positive for another. But to count as hyperbolic it has to be larger in size than ε₂ in both, and no such range is 0.05 eV wide. Within that stretch it comes nearest at 0.37 eV, where ε is −62 + 70i across c and 58 + 67i along c."]}, "run_times": {"this_property": ["r²SCAN single point with independent-particle optics (4 atoms, 648 k-points, 324-point k-mesh for the optics, 78 bands, k·p interpolation between the k-points): 40 s on 4 vCPUs (AMD EPYC)."]}}